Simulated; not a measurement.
{"formula": "FeP2O7", "space_group": "C2/m", "property": "Bader charges", "method": {"name": "r²SCAN+U (U = 2.5 eV on Fe), with Bader's analysis of the density", "program": "our DFT code", "known_error": "In our tests on over 100 crystals, our DFT code's and VASP's mean charges of an element differed by 0.01 e in the median, and by about 0.3 e at most, in perchlorates, where our DFT code's match a calculation with all the electrons."}, "notes": ["Sites are numbered by element in the order of the structure's list, and are given only where an element's atoms differ by 0.05 e or more.", "A Bader charge is not an oxidation state: in a salt it's usually smaller, and in an alloy it also counts how the atoms share the space.", "Our own script averages the atoms' charges, and gives any maximum of the density on a bond between two like atoms of a non-metal or metalloid to those atoms.", "The remaining notes are on the crystal's structure and ground state.", "In our tests on oxides, the gap in r²SCAN with a U missed measured ones by 0.5 eV on average, and was about as often too wide as too narrow.", "r²SCAN+U can choose the wrong magnetic order, or give one to a crystal that really has none."], "caution": "The crystal's structure or ground state is in some doubt; see the notes after the results.", "structure": {"cell": {"a": 10.01, "b": 8.325, "c": 6.932, "beta": 119.51}, "sites": [["Fe", "4g", 0, 0.195, 0], ["P", "4i", 0.1838, 0, 0.4497], ["P", "4i", 0.2639, 0, 0.9267], ["O", "4i", 0.1397, 0, 0.9964], ["O", "4i", 0.1625, 0, 0.6613], ["O", "4i", 0.3575, 0, 0.5247], ["O", "8j", 0.1146, 0.1547, 0.3267], ["O", "8j", 0.1415, 0.3492, 0.0011]], "relaxed_in": "r²SCAN+U (U = 2.5 eV on Fe)", "starting_structure": "a calculated one from the Alexandria database"}, "values": {"mean_charges_e": {"Fe": 2.07, "P": 3.89, "O": -1.41}, "charges_of_unlike_sites_e": {"O1": -1.51, "O2": -1.6, "O3": -0.96, "O4": -1.41, "O5": -1.48}, "mean_basin_volumes_Å3": {"Fe": 7.6, "P": 2.8, "O": 15.5}}, "ground_state": {"method": "r²SCAN+U", "program": "our DFT code", "energy_above_hull_meV_per_atom": 127, "magnetic_order": "antiferromagnetic"}, "notes_on_the_results": {"notes": ["The basins leave out 3% of the cell, where the density is under 0.001 electrons per bohr³.", "The remaining notes are on the crystal's structure and ground state.", "Another structure of this formula, one from the Materials Project in space group P2_1/c, lies 30 meV per atom below the crystal."]}, "run_times": {"this_property": ["Our DFT code, r²SCAN+U single point with Bader charges (40 atoms, 72 k-points, spin-polarised): 68 s on 16 vCPUs (AMD EPYC)."]}}